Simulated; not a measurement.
{"formula": "SiAs", "space_group": "C2/m", "property": "orbital make-up of the electronic states", "method": {"name": "r²SCAN+rVV10, with Löwdin's projections of the states", "program": "our DFT code", "known_error": "In our tests on 61 crystals, our DFT code and VASP agreed within 0.05 eV on a centre and 1 point on a share nine times in ten, but another choice of orbitals often changes a share by 10 to 60% of itself, and typically moves a centre by 0.1 eV, or by 0.3 for an early metal's d and 0.7 for a metal's p."}, "notes": ["Our DFT code projects the states on free atoms' orbitals, made orthogonal by Löwdin's method, and our own script averages over energy, so counts and shares are approximate.", "A shell's centre is the mean energy of the middle 80% of its filled states, over all its element's atoms, and its marks are the means around their 10% and 90% points. Its count includes its share of the bonds, so a formally empty shell has one too.", "Energies are from the valence-band top, and states are counted down to −17 eV. A shell may have gaps between its marks, so its centre is a mean and needn't be a level. Weight in a distant band can pull a mark far out, and the centre too.", "The shares of the highest filled and the lowest empty state are means over any states that are degenerate with them. Those within 0.3 eV can differ, since a flatter band nearby can outweigh that state.", "The rest of the states lies in shells that aren't named, such as most elements' outer s, or in no orbital, as between the atoms.", "The remaining notes are on the crystal's structure and ground state.", "The gap in r²SCAN+rVV10 is typically 20 to 30% too narrow, by our tests."], "values": {"filled_shells": {"Si 3p": {"electrons_per_atom": 2.6, "centre_eV": null, "lower_mark_eV": null, "upper_mark_eV": -1.6}, "As 4s": {"electrons_per_atom": 1.7, "centre_eV": -10.61, "lower_mark_eV": -13.2, "upper_mark_eV": -3.7}, "As 4p": {"electrons_per_atom": 3.5, "centre_eV": -3.28, "lower_mark_eV": -7.4, "upper_mark_eV": -1.3}}, "shares_within_0.3_eV_of_the_valence_band_top_percent": {"As 4p": 61, "Si 3p": 24, "As 4s": 8, "the rest": 7}, "shares_within_0.3_eV_of_the_conduction_band_bottom_percent": {"Si 3p": 41, "As 4p": 30, "As 4s": 9, "the rest": 21}, "shares_of_the_highest_filled_state_percent": {"As 4p": 62, "Si 3p": 23, "As 4s": 8, "the rest": 6}, "shares_of_the_lowest_empty_state_percent": {"Si 3p": 45, "As 4p": 28, "As 4s": 11, "the rest": 15}}, "structure": {"cell": {"a": 16.239, "b": 3.67, "c": 9.635, "beta": 107.09}, "sites": [["Si", "4i", 0.0665, 0, 0.0901], ["Si", "4i", 0.2629, 0, 0.7063], ["Si", "4i", 0.368, 0, 0.5854], ["As", "4i", 0.0384, 0, 0.3218], ["As", "4i", 0.3342, 0, 0.3284], ["As", "4i", 0.3496, 0, 0.9523]], "relaxed_in": "r²SCAN+rVV10", "starting_structure": "a calculated one from the Open Quantum Materials Database"}, "ground_state": {"method": "r²SCAN+rVV10", "program": "our DFT code", "energy_above_hull_meV_per_atom": 0, "magnetic_order": "none"}, "notes_on_the_results": {"notes": ["Part of Si 3p lies far down, among the s bands, which pull its lower mark down to −11.5 eV, and can pull its centre too, which comes out at −4.64 eV, so neither is given as a value."]}, "run_times": {"this_property": ["Our DFT code, r²SCAN+rVV10 single point with density of states (12 atoms, 147 k-points, 1,536-point k-mesh for the density of states): 36 s on 16 vCPUs (AMD EPYC)."]}}